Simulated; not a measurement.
{"material": "amorphous C₆₈H₃₂ at 2.707 g/cm³", "family": "covalent amorphous films", "design": {"base": "C", "second": "H", "second_percent": 32, "third": null, "third_percent": 0, "fourth": null, "fourth_percent": 0, "packing": 99}, "nominal_atomic_percent": {"C": 68.0, "H": 32.0}, "method": "One cell of this glass, which learned potentials quenched from the melt and DFT then relaxed. One cell's values scatter about the glass's. Springs hindered gas molecules from forming while it was hot, and where there is Si they also hinder any O from bonding to C or H. The density is an input. So fast a quench leaves far more dangling bonds than a real film has, and the composition may really crystallise or unmix. VASP then calculated the cells in r²SCAN+rVV10 at one k-point, without spin. A cell counts as relaxed if no force is over 0.15 eV/Å. A learned potential proposes how the ions follow a strain or a field, and directions in which it slides are pinned. That can leave one cell's modulus a fifth too high. The moduli are Voigt's averages, an upper bound. Neighbours are counted within 0.4 Å of the sum of their covalent radii but not across four-membered rings, and their means are over the atoms other than hydrogen. The mean bond length averages each kind of bond's median, and leaves out bonds to hydrogen. The formation energy is from the elements' crystals and molecules, whose runs had their own cutoff and k-meshes, with no correction. The electrons' responses are plain r²SCAN's. The spectrum is of independent electrons on a finer mesh, with the empty bands raised by HSE06's shift. The index is at 633 nm, from ε∞ in a finite field, with that spectrum's dispersion. A defect's absorption can pull a cell's index below √ε∞.", "check_against_measurements": {"summary": "Against measurements on deposited films, at their measured densities, this method's mean error, and its root-mean-square error in a change, were: Young's modulus 15% high and 31% (9 cases, and 4 with no value); index 31% high and 76% (10 cases, and 7 with no value); dielectric constant κ 4% low and 23% (13 cases, and 1 with no value). Over amorphous materials of all sorts, they were 1% high and 2% for 50 bond lengths, and 1% high and 13% for 53 coordination numbers. The index did no better than predicting no change. No formation energy or thermal conductivity was compared.", "properties": {"Young's modulus": {"bar": "missed, with an error in a change of 31%, against a bar of 22% and 143% for predicting no change", "least_change_taken_as_resolved": "37%"}, "dielectric constant κ": {"bar": "missed, with an error in a change of 23%, against a bar of 15% and 40% for predicting no change", "least_change_taken_as_resolved": "27%"}, "mean bond length": {"bar": "missed, with an error in a change of 2.7% among films, against a bar of 2% and 22% for predicting no change", "least_change_taken_as_resolved": "4%"}, "mean coordination number": {"bar": "missed, with an error in a change of 13% (15% among films), against a bar of 10% and 69% for predicting no change", "least_change_taken_as_resolved": "17%"}}, "failed": {"refractive index": "an error in a change of 76%, against a bar of 3.5% and 18% for predicting no change"}}, "atoms_in_the_cell": {"C": 89, "H": 42}, "density_g_per_cm3": 2.707, "youngs_modulus_gpa": 507.556, "mean_coordination": 3.82, "mean_bond_length_angstrom": 1.522, "formation_energy_ev_per_atom": 0.307, "pressure_gpa": 22.638, "bulk_modulus_gpa": 298.409, "shear_modulus_gpa": 208.61, "hse06_gap_between_levels_at_gamma_ev": 0.64, "failures": ["It gave no response to a field. Its ε∞ was very uneven or far too large, as a level in the gap can make it, and is left out."], "structure_from_the_learned_potential": {"cubic_cell_side_angstrom": 8.801, "positions_angstrom": {"C": [[3.647, 2.55, 5.507], [3.822, 4.416, 7.205], [2.234, 6.553, 6.527], [0.086, 1.396, 6.59], [2.874, 6.765, 0.534], [8.325, 1.041, 7.971], [2.2, 2.923, 2.41], [0.3, 1.508, 0.449], [5.54, 2.854, 3.823], [3.951, 1.041, 1.583], [6.913, 0.483, 1.361], [3.389, 7.87, 8.368], [1.79, 2.971, 7.564], [8.225, 6.237, 6.096], [0.955, 5.796, 4.173], [4.743, 8.565, 8.515], [6.301, 2.322, 2.68], [8.702, 0.42, 4.311], [3.04, 0.073, 4.277], [1.561, 1.86, 6.498], [7.604, 4.367, 4.39], [4.781, 6.858, 5.202], [4.782, 3.449, 7.939], [7.709, 6.983, 3.822], [3.967, 5.856, 0.94], [1.295, 7.255, 4.199], [3.242, 4.8, 4.708], [4.481, 2.112, 4.337], [0.254, 5.488, 1.758], [0.126, 7.666, 6.246], [1.669, 5.235, 6.525], [1.153, 3.683, 3.13], [4.476, 5.813, 7.371], [8.038, 2.48, 6.036], [2.314, 8.021, 3.47], [1.163, 3.511, 4.676], [7.326, 4.68, 8.687], [5.814, 8.79, 7.461], [4.75, 0.349, 2.626], [1.748, 4.882, 5.065], [6.655, 2.286, 6.615], [6.859, 5.963, 6.754], [4.041, 2.121, 8.076], [1.857, 8.522, 2.246], [8.254, 5.784, 4.623], [2.257, 0.083, 8.052], [4.13, 5.927, 4.204], [8.479, 3.354, 5.107], [6.965, 4.533, 7.292], [3.875, 1.476, 6.695], [2.731, 3.372, 1.088], [6.041, 4.174, 4.419], [0.318, 5.466, 7.058], [3.985, 4.012, 5.759], [6.17, 1.468, 0.416], [6.756, 1.266, 7.82], [4.103, 0.836, 3.841], [0.028, 7.933, 3.582], [8.758, 5.126, 8.319], [2.609, 2.427, 8.707], [6.226, 2.799, 1.1], [4.001, 7.85, 6.047], [5.466, 5.861, 6.178], [2.52, 0.624, 1.498], [3.906, 4.278, 1.245], [3.498, 6.967, 7.13], [5.38, 5.289, 3.588], [1.195, 5.174, 2.851], [0.381, 8.191, 2.087], [7.488, 3.407, 0.636], [2.384, 4.333, 7.422], [8.767, 3.044, 0.717], [4.85, 0.283, 6.36], [2.065, 2.411, 5.195], [0.066, 6.95, 1.237], [2.673, 8.563, 5.66], [1.567, 7.534, 5.696], [0.609, 4.496, 0.637], [4.698, 1.072, 0.288], [8.441, 0.685, 1.578], [6.173, 0.805, 2.619], [5.941, 3.574, 6.923], [5.411, 4.354, 5.728], [1.88, 1.159, 0.303], [5.217, 3.841, 0.569], [5.074, 6.025, 8.75], [6.067, 5.139, 0.529], [2.543, 0.768, 6.74], [8.405, 0.173, 5.743]], "H": [[6.87, 6.59, 7.636], [7.817, 4.125, 6.797], [7.786, 4.213, 3.335], [6.267, 5.488, 1.534], [3.611, 6.507, 3.448], [6.945, 7.473, 4.402], [5.218, 4.86, 2.643], [6.608, 0.372, 3.504], [5.398, 0.46, 5.434], [6.688, 8.276, 1.024], [6.118, 1.809, 5.812], [7.289, 6.726, 2.865], [1.825, 1.915, 2.353], [7.947, 1.091, 3.957], [8.065, 5.184, 2.087], [4.019, 4.226, 2.308], [0.774, 3.161, 7.862], [5.373, 7.083, 0.052], [2.201, 5.452, 2.538], [7.323, 0.161, 5.834], [4.356, 6.286, 1.857], [1.753, 4.282, 0.753], [0.212, 3.285, 2.77], [0.577, 7.079, 0.3], [4.001, 2.075, 1.905], [2.411, 7.145, 1.41], [6.042, 6.102, 3.425], [5.475, 7.443, 4.621], [8.398, 8.777, 8.118], [6.408, 7.947, 7.178], [2.047, 1.641, 4.445], [4.697, 8.065, 2.517], [2.229, 4.814, 8.355], [7.34, 2.539, 2.905], [8.546, 1.346, 2.421], [3.059, 2.817, 3.056], [0.169, 7.696, 7.315], [2.088, 6.297, 8.764], [3.257, 4.146, 3.849], [1.397, 8.247, 7.96], [7.817, 7.004, 0.963], [0.823, 0.949, 4.17]]}}, "structure_relaxed_by_dft": {"cubic_cell_side_angstrom": 8.801, "positions_angstrom": {"C": [[3.656, 2.555, 5.497], [3.834, 4.426, 7.196], [2.278, 6.555, 6.491], [0.098, 1.397, 6.602], [2.861, 6.767, 0.485], [8.338, 1.043, 7.986], [2.176, 2.881, 2.468], [0.322, 1.506, 0.463], [5.545, 2.853, 3.813], [3.935, 0.709, 1.484], [6.912, 0.482, 1.345], [3.383, 7.873, 8.338], [1.802, 2.977, 7.588], [8.227, 6.237, 6.104], [0.943, 5.793, 4.187], [4.719, 8.59, 8.497], [6.3, 2.317, 2.66], [8.684, 0.424, 4.333], [3.05, 0.081, 4.24], [1.571, 1.871, 6.503], [7.6, 4.364, 4.397], [4.785, 6.866, 5.164], [4.78, 3.47, 7.942], [7.691, 6.989, 3.847], [3.954, 5.862, 0.912], [1.281, 7.251, 4.208], [3.236, 4.799, 4.705], [4.487, 2.127, 4.308], [0.215, 5.505, 1.777], [0.132, 7.662, 6.263], [1.677, 5.256, 6.543], [1.128, 3.683, 3.13], [4.487, 5.828, 7.343], [8.043, 2.471, 6.036], [2.309, 7.999, 3.453], [1.155, 3.518, 4.684], [7.336, 4.701, 8.693], [5.825, 8.793, 7.448], [4.765, 0.279, 2.603], [1.74, 4.884, 5.079], [6.659, 2.285, 6.622], [6.868, 5.968, 6.76], [4.043, 2.131, 8.072], [1.832, 8.495, 2.263], [8.246, 5.781, 4.634], [2.25, 0.081, 8.019], [4.131, 5.913, 4.185], [8.482, 3.351, 5.112], [6.976, 4.529, 7.292], [3.891, 1.486, 6.683], [2.962, 3.141, 1.195], [6.045, 4.168, 4.414], [0.325, 5.48, 7.082], [3.991, 4.014, 5.753], [6.163, 1.474, 0.408], [6.763, 1.263, 7.817], [4.075, 0.863, 3.771], [0.018, 7.937, 3.612], [8.765, 5.147, 8.339], [2.624, 2.406, 8.698], [6.238, 2.806, 1.098], [4.012, 7.865, 6.012], [5.478, 5.867, 6.159], [2.564, 0.533, 1.454], [3.93, 4.315, 1.261], [3.522, 6.975, 7.09], [5.398, 5.28, 3.588], [1.169, 5.181, 2.862], [0.358, 8.196, 2.113], [7.509, 3.416, 0.641], [2.404, 4.341, 7.429], [8.788, 3.053, 0.715], [4.869, 0.295, 6.342], [2.066, 2.422, 5.199], [0.028, 6.968, 1.259], [2.68, 8.585, 5.635], [1.578, 7.542, 5.686], [0.647, 4.526, 0.666], [4.68, 1.122, 0.256], [8.439, 0.691, 1.588], [6.17, 0.795, 2.598], [5.943, 3.581, 6.924], [5.419, 4.353, 5.717], [1.898, 1.129, 0.283], [5.237, 3.879, 0.579], [5.075, 6.046, 8.725], [6.079, 5.165, 0.518], [2.554, 0.782, 6.724], [8.403, 0.174, 5.767]], "H": [[6.87, 6.595, 7.644], [7.82, 4.121, 6.807], [7.786, 4.205, 3.343], [6.282, 5.544, 1.514], [3.611, 6.468, 3.411], [6.936, 7.48, 4.438], [5.282, 4.881, 2.62], [6.605, 0.363, 3.489], [5.394, 0.465, 5.4], [6.704, 8.274, 0.992], [6.106, 1.815, 5.827], [7.267, 6.753, 2.882], [1.757, 1.891, 2.411], [7.922, 1.09, 3.979], [8.026, 5.189, 2.085], [4.034, 4.296, 2.328], [0.789, 3.181, 7.882], [5.395, 7.083, 0.037], [2.172, 5.46, 2.538], [7.322, 0.162, 5.873], [4.336, 6.31, 1.827], [1.702, 4.504, 0.755], [0.185, 3.287, 2.773], [0.542, 7.095, 0.318], [3.751, 2.448, 1.513], [2.375, 7.123, 1.362], [6.067, 6.092, 3.469], [5.468, 7.457, 4.573], [8.409, 8.774, 8.137], [6.424, 7.944, 7.184], [2.047, 1.658, 4.448], [4.802, 7.984, 2.686], [2.284, 4.771, 8.383], [7.345, 2.512, 2.891], [8.526, 1.355, 2.434], [2.976, 2.737, 3.175], [0.138, 7.684, 7.34], [2.088, 6.305, 8.692], [3.244, 4.147, 3.848], [1.38, 8.269, 7.898], [7.776, 7.025, 0.99], [0.799, 0.968, 4.188]]}}, "run_times": ["melt and quenches on learned NEPs in LAMMPS, and an anneal on PET-MAD-S 1.6, 6 runs (131 to 132 atoms): 5,008 to 8,977 s each on 4 vCPUs (AMD EPYC, Intel Xeon).", "r²SCAN+rVV10 relaxation in VASP, 5 runs (131 atoms): 333 to 1,880 s each on 16 vCPUs (AMD EPYC, Intel Xeon).", "r²SCAN response to a field in VASP, with no result, 2 runs: 179 to 493 s each on 16 vCPUs (AMD EPYC, Intel Xeon).", "r²SCAN+rVV10 elastic constants in VASP, 4 runs (131 atoms): 467 to 3,238 s each on 16 vCPUs (AMD EPYC, Intel Xeon).", "HSE06 levels in VASP, 4 runs (131 atoms): 51 to 406 s each on 16 vCPUs (AMD EPYC, Intel Xeon).", "r²SCAN optical spectrum in VASP, 4 runs (131 atoms): 209 to 1,158 s each on 16 vCPUs (AMD EPYC, Intel Xeon).", "r²SCAN response to a field in VASP, 2 runs (131 atoms): 570 to 718 s each on 16 vCPUs (AMD EPYC, Intel Xeon).", "r²SCAN+rVV10 force constants in VASP, with no result: 475 s on 16 vCPUs (AMD EPYC).", "r²SCAN+rVV10 elastic constants in VASP, with no result: 728 s on 16 vCPUs (AMD EPYC).", "r²SCAN+rVV10 force constants in VASP (131 atoms): 449 s on 16 vCPUs (Intel Xeon)."]}